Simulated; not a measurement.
{"formula": "AgCoF3", "space_group": "C2/m", "property": "effective masses", "method": {"name": "r²SCAN+U without spin–orbit coupling or phonons, as the bare bands' conductivity masses, averaged over each edge's carriers at 300 K", "program": "The DFT code and BoltzTraP2 26.3.1"}, "notes": ["A carrier's mass is the harmonic mean over directions.", "The distance to the next band is the least at one k-point, among the states within 0.1 eV of the edge.", "The moments are held in their order, which a real crystal may have lost at 300 K. Another order, even of nearly the same energy, can halve or double a heavy mass.", "Values are capped at 50 mₑ. A heavier mass is only rough, and the interpolation's noise can make it far too light.", "These masses can depend strongly on the U, and with the same U two codes differed by a quarter in one of our tests. Real carriers in such a crystal may hop as small polarons, which are left out.", "The remaining notes are on the crystal's structure and ground state.", "In our tests on five chlorides and bromides, the gap in r²SCAN with a U was up to 1.5 eV too narrow. We have tested no fluoride, whose gap may be several eV too narrow.", "r²SCAN+U can choose the wrong magnetic order, or give one to a crystal that really has none."], "caution": "Some of these results are doubtful; see the notes after them.", "values": {"electron_mass_mₑ": 0.59, "electron_masses_by_direction_mₑ": {"along b": 0.5, "at 11° from the normal to the ab plane": 0.58, "at 11° from a": 0.74}, "electron_density_of_states_mass_mₑ": 0.59, "effective_density_of_conduction_states_at_300_K_per_cm3": 1.1e+19, "distance_to_the_next_conduction_band_of_its_spin_eV": 1.94, "hole_mass_mₑ": 3.5, "hole_masses_by_direction_mₑ": {"along b": 1.7, "along c": 4.0, "normal to the bc plane": "over 50"}, "hole_density_of_states_mass_mₑ": 6.8, "effective_density_of_valence_states_at_300_K_per_cm3": 4.5e+20, "distance_to_the_next_valence_band_of_its_spin_eV": 0.1}, "structure": {"cell": {"a": 10.656, "b": 3.916, "c": 6.519, "beta": 100.81}, "sites": [["Ag", "4i", 0.1132, 0, 0.4138], ["Co", "4i", 0.3698, 0, 0.0842], ["F", "4i", 0.1662, 0, 0.9768], ["F", "4i", 0.3363, 0, 0.3726], ["F", "4i", 0.4386, 0, 0.8076]], "relaxed_in": "r²SCAN+U (U = 2.3 eV on Co)", "starting_structure": "a calculated one from the Alexandria database"}, "ground_state": {"method": "r²SCAN+U", "program": "dft", "energy_above_hull_meV_per_atom": 32, "magnetic_order": "antiferromagnetic"}, "notes_on_the_results": {"notes": ["Holes: 1.66 mₑ along b, 4.00 along c and 330 normal to the bc plane, with a harmonic mean of 3.50. Their density-of-states mass, with all bands and valleys, is 6.81 mₑ. At the edge's own wavevector, the next band of its spin lies 0.19 eV lower. Among the states within 0.1 eV of the edge, that vertical distance falls to about 0.10 eV.", "The gap of these bands, 1.57 eV, is well under HSE06's, 2.76, but HSE06 can overstate the gaps of such compounds, so either may be the nearer.", "The magnetic cell is twice as large as the crystal's primitive cell. That folds the bands, so the next band can be the same one, brought from another wavevector.", "The remaining notes are on the crystal's structure and ground state.", "The crystal lies 32 meV per atom above another structure of this formula, one from our own calculations in space group C2/c."], "on_the_method": {"known_error": "We have no test on magnets or on bands as narrow as its holes', whose masses depend strongly on the functional and the U, and whose real carriers often hop as small polarons."}}, "run_times": {"this_property": ["r²SCAN+U single point with band energies, 6 runs (20 atoms, 180 k-points, spin-polarised): from 19 s (bands at 1 k-point) to 2.4 min (bands at 320 k-points) on 16 vCPUs, summing to 6.9 min.", "BoltzTraP2, band interpolation and Boltzmann transport (20 atoms, 14 bands, 611 irreducible k-points): 15 s on 4 vCPUs (AMD EPYC).", "Together these used 1.9 vCPU-hours."]}}